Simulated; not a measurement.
{"formula": "Ca2CrO4(IO3)2·H2O", "space_group": "P2_1/c", "property": "relaxed structure and formation energy", "method": {"name": "r²SCAN", "program": "dft", "known_error": "On oxides and halides in our tests, it missed measured formation enthalpies by 0.07 eV per atom and volumes by 1% on average. Its competing phases and elements may have used any of our builds. Put on one zero, their energies agreed within 0.13 meV per atom in nine of ten, but about one magnetic run in fifty ended in another state."}, "notes": ["A learned potential took the relaxation's first steps, and DFT finished it. No distortion of lower symmetry was looked for, except any that an order of spins or orbitals brings, so the crystal may be unstable against one.", "The values with spin–orbit coupling rest on a further run, with no atom moved. All the others leave it out.", "The hull is built from a list of measured and predicted phases of these elements, in the same method. Most of those were relaxed by a learned potential and then loosely by DFT, which in a few left the potential's cell as it was.", "In our tests the cohesive energies of 22 transition metals missed by 0.4 eV per atom on average, and a compound carries its elements' errors in proportion.", "A label such as Ca1 counts that element's sites, in the structure's order.", "Our list of phases has no other structure of this formula, so none was compared.", "In a chromate or an alkali metal's vanadate, the gap in r²SCAN can be too wide, as four were by 15 to 23% in our tests."], "values": {"formation_energy_eV_per_atom": -1.575, "energy_above_hull_meV_per_atom": 3, "cohesive_energy_eV_per_atom": 4.13, "band_gap_eV": 3.15, "gap_is_direct": true, "least_direct_gap_eV": 3.15, "density_g_per_cm3": 3.82, "volume_Å3_per_atom": 13.62, "magnetic_order": "none", "formation_energy_with_spin_orbit_eV_per_atom": -1.568, "band_gap_with_spin_orbit_eV": 3.15, "least_direct_gap_with_spin_orbit_eV": 3.15, "dimensions_of_bonding": 3, "is_polar": false, "nearest_neighbours_Å": {"H–O": 0.97, "Cr–O": 1.62, "I–O": 1.8, "Ca–O": 2.31}, "neighbours": {"Ca1": "8 O at 2.31 to 2.72 Å", "Ca2": "7 O at 2.35 to 2.48 Å [1 more O at 3.24 Å]", "Cr": "4 O (1 at 1.62, 2 at 1.64 and 1 at 1.67 Å) [CrO₄ tetrahedron]", "H1 and H2": "1 O at 0.97 to 0.98 Å, facing 1 O at 1.82 Å (O–H···O 167 to 168°)", "I1 and I2": "3 O at 1.80 to 1.82 Å [IO₃ trigonal pyramid]", "O1, O3 and O6": "1 I at 1.80 to 1.81 Å and 1 Ca at 2.31 to 2.42 Å", "O2 and O5": "1 I at 1.82 Å and 2 Ca at 2.34 to 2.55 Å", "O4": "1 I at 1.81 Å and 2 Ca at 2.40 and 2.72 Å", "O7 and O8": "1 Cr at 1.64 Å and 2 Ca at 2.43 to 2.65 Å", "O9": "2 H at 0.97 and 0.98 Å (106° apart) and 1 Ca at 2.35 Å", "O10": "1 Cr at 1.62 Å", "O11": "1 Cr at 1.67 Å and 1 Ca at 2.36 Å"}, "shortest_distances_of_other_pairs_Å": {"Ca–Cr": 3.19}, "lowest_mixture_of_other_formulas": [{"formula": "Ca(IO3)2", "space_group": "P2_1/c", "share_of_atoms": 0.417, "formation_energy_eV_per_atom": -1.118, "structure_is_from": "the Materials Project"}, {"formula": "CaCrO4", "space_group": "I4_1/amd", "share_of_atoms": 0.333, "formation_energy_eV_per_atom": -2.529, "structure_is_from": "the Materials Project"}, {"formula": "Ca(IO3)2·6H2O", "space_group": "Fdd2", "share_of_atoms": 0.25, "formation_energy_eV_per_atom": -1.074, "structure_is_from": "the Materials Project"}], "energy_above_that_mixture_meV_per_atom": 3}, "structure": {"cell": {"a": 10.089, "b": 7.262, "c": 13.987, "beta": 106.86}, "sites": [["Ca", "4e", 0.1018, 0.2414, 0.013], ["Ca", "4e", 0.3004, 0.0871, 0.2955], ["Cr", "4e", 0.4302, 0.2064, 0.5786], ["H", "4e", 0.4024, 0.0163, 0.863], ["H", "4e", 0.4244, 0.0638, 0.7605], ["I", "4e", 0.0521, 0.7043, 0.2727], ["I", "4e", 0.2581, 0.7398, 0.0755], ["O", "4e", 0.0477, 0.1935, 0.8431], ["O", "4e", 0.0937, 0.187, 0.1763], ["O", "4e", 0.1268, 0.5897, 0.8399], ["O", "4e", 0.1321, 0.5574, 0.0644], ["O", "4e", 0.1329, 0.5918, 0.5057], ["O", "4e", 0.274, 0.7001, 0.7039], ["O", "4e", 0.3209, 0.1572, 0.4694], ["O", "4e", 0.348, 0.1559, 0.1347], ["O", "4e", 0.3991, 0.1176, 0.8167], ["O", "4e", 0.4297, 0.699, 0.432], ["O", "4e", 0.4671, 0.0128, 0.6452]], "relaxed_in": "r²SCAN", "before_relaxation": {"source": "a calculated one from the Materials Project", "space_group": "P2_1/c", "cell": {"a": 10.247, "b": 7.341, "c": 14.161, "beta": 106.57}, "sites": [["Ca", "4e", 0.1007, 0.2428, 0.0115], ["Ca", "4e", 0.3002, 0.0854, 0.2962], ["Cr", "4e", 0.4306, 0.204, 0.5784], ["H", "4e", 0.4005, 0.0059, 0.8585], ["H", "4e", 0.4166, 0.0747, 0.7571], ["I", "4e", 0.0499, 0.7035, 0.2731], ["I", "4e", 0.2564, 0.7392, 0.075], ["O", "4e", 0.0502, 0.1937, 0.8418], ["O", "4e", 0.0945, 0.1839, 0.1749], ["O", "4e", 0.1262, 0.5921, 0.8405], ["O", "4e", 0.1294, 0.559, 0.064], ["O", "4e", 0.134, 0.5908, 0.505], ["O", "4e", 0.274, 0.7008, 0.7033], ["O", "4e", 0.319, 0.154, 0.47], ["O", "4e", 0.3519, 0.1544, 0.1355], ["O", "4e", 0.3897, 0.1141, 0.8154], ["O", "4e", 0.4287, 0.7053, 0.4337], ["O", "4e", 0.4656, 0.01, 0.6459]]}}, "notes_on_the_results": {"notes": ["Through its 8 O, Ca1 shares edges with 3 Ca, 1 Cr and 1 I, and corners with 1 Ca and 4 I. Through its 7 O, Ca2 shares an edge with 1 Ca, and corners with 1 Ca, 3 Cr and 3 I. Through its 4 O, Cr shares an edge with 1 Ca, and corners with 3 Ca. Through its 3 O, I1 shares corners with 4 Ca. Through its 3 O, I2 shares an edge with 1 Ca, and corners with 3 Ca.", "The formation energy is relative to fcc Ca, antiferromagnetic bcc Cr, H₂ molecules, solid I₂ and O₂ molecules.", "The relaxed crystal is itself among the listed phases, one from the Materials Project, and the Materials Project or the COD lists a sample in its space group.", "No moments survive from a start with parallel spins.", "The band gap is direct, at a point near k = (0.42, 0.28, 0). The conduction bands are as low at a point near k = (0.25, 0.3, −0.11), to within 0.01 eV. Here k is in the reciprocal axes of the conventional cell."]}, "run_times": {"relaxation_and_ground_state": ["The learned potential PET-OMat, first guess at the structure, which DFT may not use (72 atoms): 29 s on 4 vCPUs (AMD EPYC).", "r²SCAN single point, 3 runs (72 atoms): from 9 s (9 k-points) to 31 s (50 k-points) on 16 vCPUs (AMD EPYC), summing to 64 s.", "r²SCAN relaxation (72 atoms, 12 k-points, 8 steps): 34 s on 16 vCPUs (AMD EPYC).", "r²SCAN single point with band energies, 3 runs (72 atoms, 12 k-points): from 18 s (bands at 10 k-points) to 51 s (bands at 54 k-points) on 16 vCPUs (AMD EPYC), summing to 1.7 min.", "r²SCAN+SOC single point with band energies (72 atoms, 9 k-points, bands at 13 k-points): 3.0 min on 16 vCPUs (Intel Xeon).", "Together these used 1.7 vCPU-hours."]}}